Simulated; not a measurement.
{"formula": "Ta6CrRu", "space_group": "I4/mmm", "property": "electric field gradients and quadrupole couplings", "method": {"name": "r²SCAN", "program": "dft", "known_error": "In our tests on 74 crystals, 83 quadrupole couplings of various elements lay typically 10% from the measured ones, and within 25% four times in five, though small ones can be far off."}, "notes": ["The gradients are for atoms at rest. Vzz is the tensor's principal value of largest size. A coupling is the size of eQVzz/h, for the isotope's tabulated quadrupole moment Q (Stone, IAEA, INDC(NDS)-0833, 2021). A site's number counts its element's sites in the structure's order.", "Spin–orbit coupling is left out, which can move the gradients at and beside Ta. In our tests it moved some heavy elements' by next to nothing, and Bi's in Bi₂Se₃ by over half.", "The remaining notes are on the crystal's structure and ground state.", "r²SCAN puts the magnetic metals Cr, Fe and Co too low in energy beside many of their compounds, so one that has been made can seem unstable, most of all where that element is among its competing phases."], "caution": "Some of these results are doubtful; see the notes after them.", "values": {"sites": {"Ta1": {"Vzz_1e21_V_per_m2": 12.7, "asymmetry": 0.0, "isotope": "181Ta", "quadrupole_coupling_size_MHz": 975, "highest_NQR_line_MHz": 209}, "Ta2": {"Vzz_1e21_V_per_m2": 3.76, "asymmetry": 0.64, "isotope": "181Ta", "quadrupole_coupling_size_MHz": 288, "highest_NQR_line_MHz": 59.1}, "Cr": {"Vzz_1e21_V_per_m2": -4.07, "asymmetry": 0.0, "Vzz_axis": "along c", "isotope": "53Cr", "quadrupole_coupling_size_MHz": 14.8, "highest_NQR_line_MHz": 7.38}, "Ru": {"Vzz_1e21_V_per_m2": -0.71, "asymmetry": 0.0, "isotope": "101Ru", "quadrupole_coupling_size_MHz": 7.89, "highest_NQR_line_MHz": 2.37}}}, "structure": {"cell": {"a": 4.492, "c": 13.161}, "sites": [["Ta", "4e", 0, 0, 0.2474], ["Ta", "8g", 0, 0.5, 0.1175], ["Cr", "2a", 0, 0, 0], ["Ru", "2b", 0, 0, 0.5]], "relaxed_in": "r²SCAN", "starting_structure": "a calculated one from the Alexandria database"}, "ground_state": {"method": "r²SCAN", "program": "dft", "energy_above_hull_meV_per_atom": 33, "magnetic_order": "none"}, "notes_on_the_results": {"notes": ["By Löwdin's projections, Cr's d orbitals hold 5.31 electrons, and dxy + dx²−y² − (dxz + dyz)/2 − dz² is −0.04, with z along the axis of Vzz. These counts move charge from anions to cations, so they compare only between sites with like neighbours, and to about 0.03 electron. A positive imbalance makes Vzz more positive, but uneven p orbitals, which aren't counted, often outweigh it.", "At Ta1, Ta2 and Ru, a coarser mesh of k-points may change the gradient by up to a quarter, or by 0.04 × 10²¹ V/m² where it is small."]}, "run_times": {"this_property": ["r²SCAN single point with electric field gradients (8 atoms, 3,087 k-points): 8 s on 16 vCPUs (AMD EPYC).", "r²SCAN single point with electric field gradients (8 atoms, 1,600 k-points): 19 s on 4 vCPUs (AMD EPYC).", "r²SCAN single point (8 atoms, 800 k-points): 17 s on 4 vCPUs (AMD EPYC).", "Together these used 4.5 vCPU-minutes."]}}